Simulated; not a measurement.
{"formula": "C12H16AuNS", "space_group": "P-1", "property": "band gap under pressure", "method": {"name": "r²SCAN+rVV10, from cells of slightly less and more volume with the shape and atoms relaxed, at 0 K", "program": "dft", "known_error": "In our tests of r²SCAN on nine mostly stiff crystals without moments, the gap's dE/d ln V was on average 1.0 eV from the measured one and its dE/dP 7 meV per GPa, though a soft crystal's error per GPa can be many times that."}, "notes": ["Its molecules, chains or layers are only weakly bound to one another, so the modulus, and any slope per GPa, is rough.", "The slopes leave out spin–orbit coupling, which can change them.", "The remaining notes are on the crystal's structure and ground state.", "In a crystal of molecules, the gap in r²SCAN+rVV10 was typically 35 to 45% narrower than by G₀W₀ in our tests."], "caution": "Some of these results are doubtful; see the notes after them.", "values": {"gap_slope_with_pressure_meV_per_GPa": -80.7, "gap_slope_with_log_volume_eV": 0.86, "least_direct_gap_slope_with_log_volume_eV": 0.74, "hydrostatic_bulk_modulus_GPa": 10.7}, "structure": {"cell": {"a": 5.335, "b": 7.363, "c": 16.533, "alpha": 88.42, "beta": 80.31, "gamma": 68.59}, "sites": [["N", "2i", 0.2365, 0.1731, 0.0618], ["H", "2i", 0.038, 0.1637, 0.7817], ["H", "2i", 0.0035, 0.2569, 0.3679], ["H", "2i", 0.0373, 0.1898, 0.2177], ["H", "2i", 0.1053, 0.8414, 0.4662], ["H", "2i", 0.1231, 0.4493, 0.3464], ["H", "2i", 0.1452, 0.3889, 0.1963], ["H", "2i", 0.2068, 0.058, 0.6363], ["H", "2i", 0.1972, 0.3354, 0.4844], ["H", "2i", 0.2391, 0.4737, 0.7248], ["H", "2i", 0.3806, 0.0932, 0.4464], ["H", "2i", 0.4378, 0.0247, 0.2868], ["H", "2i", 0.4766, -0.0303, 0.1303], ["H", "2i", 0.408, 0.3698, 0.5798], ["H", "2i", 0.4351, 0.8203, 0.8923], ["H", "2i", 0.5181, 0.2771, 0.4203], ["H", "2i", 0.4481, 0.7793, 0.7355], ["Au", "2i", 0.1913, 0.692, 0.0549], ["C", "2i", 0.0062, 0.8517, 0.3446], ["C", "2i", 0.0794, 0.224, 0.0175], ["C", "2i", 0.1009, 0.7923, 0.2624], ["C", "2i", 0.1806, 0.7951, 0.4021], ["C", "2i", 0.1889, 0.2923, 0.3562], ["C", "2i", 0.2168, 0.2316, 0.2055], ["C", "2i", 0.3296, 0.2466, 0.431], ["C", "2i", 0.369, 0.1824, 0.2778], ["C", "2i", 0.375, 0.6743, 0.2362], ["C", "2i", 0.395, 0.1289, 0.1257], ["C", "2i", 0.4526, 0.6768, 0.3765], ["C", "2i", 0.4514, 0.3828, 0.7053], ["S", "2i", 0.4743, 0.4079, 0.8661]], "relaxed_in": "r²SCAN+rVV10", "starting_structure": "a measured one from the Crystallography Open Database"}, "ground_state": {"method": "r²SCAN+rVV10", "program": "dft", "energy_above_hull_meV_per_atom": 153, "band_gap_eV": 2.75, "band_gap_with_spin_orbit_eV": 2.69, "magnetic_order": "none"}, "notes_on_the_results": {"notes": ["With 2% less and more volume (steps of 0.02 in ln V), and the shape and atoms relaxed, the pressure changes by +0.23 and −0.19 GPa, which is a bulk modulus of 10.7 GPa. Each 1% of volume changes a by 0.49%, b by 0.35% and c by 0.17%, and the angles too.", "The r²SCAN+rVV10 gap changes by −18 meV when squeezed and by +16 meV when stretched, so dE/d ln V is 0.86 eV and dE/dP is −80.7 meV per GPa.", "The least direct gap changes by −15 meV when squeezed and by +14 meV when stretched, so its dE/d ln V is 0.74 eV and its dE/dP is −69.4 meV per GPa.", "A slope of under 1 eV in the volume is within the method's error, so even its sign is unsure.", "The remaining notes are on the crystal's structure and ground state.", "Its volume ends 8% smaller than in the measured structure from which it began. The calculation leaves out thermal and zero-point expansion."]}, "run_times": {"this_property": ["r²SCAN+rVV10 relaxation in a fixed cell, 11 runs (62 atoms, 80 k-points): from 56 s (1 step) to 3.6 min (9 steps) on 16 vCPUs (Intel Xeon), summing to 24 min.", "r²SCAN+rVV10 single point with band energies, 3 runs (62 atoms): from 22 s (18 k-points, bands at 38 k-points) to 45 s (18 k-points, bands at 56 k-points) on 16 vCPUs (Intel Xeon), summing to 1.8 min.", "Together these used 6.8 vCPU-hours."]}}